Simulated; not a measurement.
{"formula": "Pd6AgGa", "space_group": "P4/mmm", "property": "relaxed structure and formation energy", "method": {"name": "r²SCAN", "program": "dft", "known_error": "On alloys and other crystals with few anions or none in our tests, it missed measured formation enthalpies by 0.05 eV per atom and volumes by 1.5% on average. Its competing phases and elements may have used any of our builds. Put on one zero, their energies agreed within 0.13 meV per atom in nine of ten, but about one magnetic run in fifty ended in another state."}, "notes": ["A learned potential took the relaxation's first steps, and DFT finished it. No distortion of lower symmetry was looked for, except any that an order of spins or orbitals brings, so the crystal may be unstable against one.", "The hull is built from a list of measured and predicted phases of these elements, in the same method. Most of those were relaxed by a learned potential and then loosely by DFT, which in a few left the potential's cell as it was.", "In our tests the cohesive energies of 22 transition metals missed by 0.4 eV per atom on average, and a compound carries its elements' errors in proportion.", "The states at the Fermi level are averaged over about 0.1 eV.", "A label such as Pd1 counts that element's sites, in the structure's order.", "The formation energy is relative to fcc Pd (ferromagnetic in r²SCAN, unlike the real metal; the moments lower that metal by about 10 meV per Pd atom), fcc Ag and α-Ga.", "Our list of phases has no other structure of this formula, so none was compared."], "structure": {"cell": {"a": 4.006, "c": 7.506}, "sites": [["Pd", "1a", 0, 0, 0], ["Pd", "1b", 0, 0, 0.5], ["Pd", "4i", 0, 0.5, 0.261], ["Ag", "1c", 0.5, 0.5, 0], ["Ga", "1d", 0.5, 0.5, 0.5]], "relaxed_in": "r²SCAN", "before_relaxation": {"source": "a calculated one from the Alexandria database", "space_group": "P4/mmm", "cell": {"a": 4.015, "c": 7.7}, "sites": [["Pd", "1a", 0, 0, 0], ["Pd", "1b", 0, 0, 0.5], ["Pd", "4i", 0, 0.5, 0.2604], ["Ag", "1c", 0.5, 0.5, 0], ["Ga", "1d", 0.5, 0.5, 0.5]]}}, "values": {"formation_energy_eV_per_atom": -0.241, "energy_above_hull_meV_per_atom": 41, "cohesive_energy_eV_per_atom": 4.03, "band_gap_eV": 0.0, "states_at_fermi_level_per_eV_per_atom": 0.91, "unenhanced_sommerfeld_coefficient_mJ_per_K2_per_mol_of_atoms": 2.15, "density_g_per_cm3": 11.25, "volume_Å3_per_atom": 15.05, "magnetic_order": "none", "dimensions_of_bonding": 3, "is_polar": false, "nearest_neighbours_Å": {"Pd–Ga": 2.69, "Pd–Pd": 2.69, "Pd–Ag": 2.8}, "neighbours": {"Pd1": "8 Pd at 2.80 Å and 4 Ag at 2.83 Å [cuboctahedron]", "Pd2": "8 Pd at 2.69 Å and 4 Ga at 2.83 Å [cuboctahedron]", "Pd3": "8 Pd (2 at 2.69, 2 at 2.80 and 4 at 2.83 Å), 2 Ga at 2.69 Å and 2 Ag at 2.80 Å [cuboctahedron]", "Ag": "12 Pd (8 at 2.80 and 4 at 2.83 Å) [cuboctahedron]", "Ga": "12 Pd (8 at 2.69 and 4 at 2.83 Å) [cuboctahedron]"}, "shortest_distances_of_other_pairs_Å": {"Ag–Ga": 3.75}, "lowest_mixture_of_other_formulas": [{"formula": "Pd5Ga", "space_group": "Pnma", "share_of_atoms": 0.75, "formation_energy_eV_per_atom": -0.351, "structure_is_by_analogy": true}, {"formula": "PdAg", "space_group": "R-3m", "share_of_atoms": 0.25, "formation_energy_eV_per_atom": -0.076, "structure_is_from": "the Materials Project"}], "energy_above_that_mixture_meV_per_atom": 41}, "notes_on_the_results": {"notes": ["No lower state came from starting with parallel or opposed spins."]}, "run_times": {"relaxation_and_ground_state": ["The learned potential PET-MAD, first guess at the structure, which DFT may not use (8 atoms): 16 s on 4 vCPUs (AMD EPYC).", "r²SCAN single point, 11 runs (8 atoms): from 10 s (294 k-points, light settings) to 44 s (294 k-points, spin-polarised, light settings) on 4 vCPUs (Intel Xeon), summing to 4.2 min.", "r²SCAN relaxation (8 atoms, 294 k-points, 6 steps): 23 s on 4 vCPUs (Intel Xeon).", "r²SCAN single point with band energies (8 atoms, 384 k-points, bands at 186 k-points): 23 s on 4 vCPUs (Intel Xeon).", "Together these used 21 vCPU-minutes."]}}